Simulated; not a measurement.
{"formula": "TiCoB3", "space_group": "Cmcm", "property": "surface energy and work function", "of": {"face": "(0 0 1)", "termination": "TiCoB3, with TiCoB3 at 1.50 Å beneath it as cut"}, "method": {"name": "r²SCAN on a slab", "program": "dft", "known_error": "In our r²SCAN tests, work functions were 0.2 eV too low on average and up to 0.7 (37 faces of 16 crystals), and five elements' mean surface energies within 21% of measurement; compounds' are untested."}, "notes": ["The slab has no spin, so any moment that Co would take up at the face is left out.", "The surface stress is rough: in our test on one face of a metal, it went from 0.8 to 1.9 N/m with the mesh and the thickness.", "The slab is bare and stoichiometric. A learned potential (PET-OMat) chose its cut and starting positions, from which r²SCAN relaxed it. A reconstruction may have been missed, and no other thickness was tried.", "The remaining notes are on the crystal's structure and ground state.", "r²SCAN puts the magnetic metals Cr, Fe and Co too low in energy beside many of their compounds, so one that has been made can seem unstable, most of all where that element is among its competing phases."], "values": {"surface_energy_J_per_m2": 3.63, "work_function_eV": 4.98, "tensile_surface_stress_averaged_over_directions_N_per_m": 1.8, "outer_atoms_move_out_from_slab_middle_A": {"Ti": 0.02, "Co": -0.29, "B": {"least": -0.2, "greatest": 0.01}}}, "structure": {"cell": {"a": 3.119, "b": 17.424, "c": 3.004}, "sites": [["Ti", "4c", 0, 0.0759, 0.25], ["Co", "4c", 0, 0.7955, 0.25], ["B", "4c", 0, 0.3729, 0.25], ["B", "4c", 0, 0.4747, 0.25], ["B", "4c", 0, 0.6805, 0.25]], "relaxed_in": "r²SCAN", "starting_structure": "a calculated one from the Alexandria database", "slab": {"atoms": 40, "thickness_A": 12.0, "surface_cell": {"a": 3.12, "b": 8.85, "gamma": 79.9}}}, "ground_state": {"method": "r²SCAN", "program": "dft", "energy_above_hull_meV_per_atom": 34, "magnetic_order": "none"}, "notes_on_the_results": {"notes": ["The cut breaks 29.4 Ti–B (2.34 Å), 14.7 Co–B (2.21 Å), 11.0 B–B (1.74 to 1.77 Å), 11.0 Ti–Ti (3.00 to 3.04 Å), 7.4 Co–Co (2.68 Å) and 7.4 Ti–Co (2.70 Å) bonds per nm², for the two new faces together."]}, "run_times": {"this_property": ["The learned potential PET-OMat, first guess at the structure, which DFT may not use (10 atoms): 12 s on 4 vCPUs (AMD EPYC).", "The learned potential PET-OMat, screening and relaxations of candidate slabs, 3 runs (at most 112 atoms): from 55 s (1 face) to 2.9 min (14 faces) on 16 vCPUs (AMD EPYC), summing to 4.8 min.", "r²SCAN relaxation in a fixed cell (20 atoms, 144 k-points, cell with vacuum, 4 steps): 25 s on 4 vCPUs (AMD EPYC 9R45).", "r²SCAN relaxation in a fixed cell, 2 runs (40 atoms, 60 k-points, cell with vacuum): 66 s (5 steps) and 1.7 min (6 steps) on 16 vCPUs (Intel Xeon).", "r²SCAN single point, 6 runs: from 7 s (10 atoms, 2,772 k-points) to 55 s (40 atoms, 126 k-points, cell with vacuum) on 16 vCPUs, summing to 2.5 min.", "Together these used 2.8 vCPU-hours.", "These runs were for 3 cuts of its faces together."]}}